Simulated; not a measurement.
{"formula": "LiBO2", "space_group": "P2_1/c", "property": "relaxed structure and ground state", "method": {"name": "r²SCAN", "program": "VASP 6.6.1", "in_general": "The crystal is relaxed with density functional theory in VASP, a plane-wave PAW code, using r²SCAN, a meta-GGA functional, with spin. DFT starts from a learned potential's guess (PET-MAD or PET-OMat) where that lies near the starting structure, and from the starting structure too where the guess goes far. A few collinear magnetic orders are tried wherever a moment survives, and the relaxation keeps the starting symmetry unless such an order lowers it. All this is at 0 K, for perfectly ordered crystals, without zero-point energy, spin–orbit coupling, a Hubbard U or long-range dispersion forces. VASP gives the energies, forces and stresses, and our own optimiser moves the atoms and the cell, with the stress corrected for the finite cutoff."}, "structure": {"cell": {"a": 5.813, "b": 4.352, "c": 6.441, "beta": 114.55}, "sites": [["Li", "4e", 0.0645, 0.2133, 0.1537], ["B", "4e", 0.3749, 0.6753, 0.2267], ["O", "4e", 0.1438, 0.7249, 0.6807], ["O", "4e", 0.4148, 0.1447, 0.7406]], "relaxed_in": "r²SCAN", "starting_structure": "a measured one from the Crystallography Open Database", "before_relaxation": {"space_group": "P2_1/c", "cell": {"a": 5.838, "b": 4.348, "c": 6.449, "beta": 115.12}, "sites": [["Li", "4e", 0.0678, 0.2131, 0.1563], ["B", "4e", 0.3767, 0.6735, 0.228], ["O", "4e", 0.1452, 0.7259, 0.6831], ["O", "4e", 0.4154, 0.145, 0.7408]]}}, "values": {"volume_Å3_per_atom": 9.26, "density_g_per_cm3": 2.23, "formation_energy_eV_per_atom": -2.546, "cohesive_energy_eV_per_atom": 5.88, "band_gap_eV": 6.21, "least_direct_gap_eV": 6.21, "magnetic_order": "none"}, "measured": ["Measured at an unlisted temperature: a = 5.838 Å, b = 4.348 Å, c = 6.449 Å and β = 115.12° (Zachariasen, Acta Crystallographica 17, 749, 1964; COD 2310701). The relaxed volume is the same. In the measured cell, the relaxed fractional coordinates put every atom within 0.02 Å of its measured place."], "notes_on_the_results": {"notes": ["Relaxed LiBO₂: space group P2_1/c, 16 atoms in the primitive cell, 9.26 Å³ per atom, 2.23 g/cm³", "Neighbours: Li has 5 O (4 at 1.94 to 1.99 and 1 at 2.48 Å). B has 3 O (1 at 1.32, 1 at 1.39 and 1 at 1.41 Å). O1 has 1 B at 1.32 Å and 4 Li (3 at 1.94 to 1.99 and 1 at 2.48 Å). O2 has 2 B at 1.39 and 1.41 Å (133° apart) and 1 Li at 1.97 Å. The shortest Li–Li distance is 2.59 Å and Li–B 2.61 Å.", "Formation energy: −2.546 eV per atom, from bcc Li (space group Im-3m), α-rhombohedral B (space group R-3m) and O₂ molecules.", "Cohesive energy: 5.88 eV per atom, from free atoms. The elements' own are Li 1.58, B 6.16, O 2.81.", "Magnetism: no moments survive from a start with parallel spins.", "Band gap (r²SCAN): 6.21 eV, direct, at Γ."]}, "run_times": {"this_calculation": ["VASP, r²SCAN single point, 2 runs (16 atoms): 2.1 min (36 k-points, spin-polarised, light settings) and 3.3 min (144 k-points) on 4 vCPUs (AMD EPYC).", "The learned potential PET-OMat, finite-difference Hessian to precondition DFT's relaxation (16 atoms): 9 s on 4 vCPUs (Intel Xeon).", "VASP, r²SCAN relaxation (16 atoms, 36 k-points, 3 steps): 2.0 min on 16 vCPUs (AMD EPYC).", "VASP, r²SCAN single point with band energies (16 atoms, 72 k-points, bands at 133 k-points): 2.5 min on 16 vCPUs (Intel Xeon).", "Together these used 95 vCPU-minutes."]}}